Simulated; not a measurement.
{"kind": "a ferroelectric domain wall in a random alloy", "material": "Al₀.₉₁₇Lu₀.₀₈₃N", "phase": "wurtzite (P6₃mc), whose non-polar parent has flat hexagonal layers. That phase is assumed, and needn't be the stable one, nor switch in practice", "condition": "on its own relaxed lattice", "wall": "180° wall on (11-20), the armchair inversion boundary", "method": "Plane-wave PAW DFT at 0 K, with no applied field and no zero-point energy, in the DFT code, whose builds are named with the runs below. The main method is r²SCAN+rVV10, on whose forces the structures were relaxed. The periodic cell has 240 sites and two walls, and is 24 Å long. It holds one random arrangement (number 1), with the guests spread evenly over the planes, and its lattice is the single domain's, relaxed in the host's shape. The wall's energy is the mean of four walls, from two cells in which the domains have changed places, so that the alloy's local preference for either domain cancels. One wall was then put at four places, 1.6 Å apart, which climbing elastic bands join, with the wall held flat, so that all the rows of atoms in one plane reverse together. A wall that moves row by row meets lower barriers. The learned potential PET-MAD proposed starts and steps. It relaxed 6 shaken copies of each single domain, 11 of each place of the wall and several starting paths for each band, and DFT tried the lowest. A copy of a single domain in which a row had reversed wasn't counted, though in a rich alloy one can be lower. The values in r²SCAN, PBEsol, LDA and HSE06 are single points on the main method's structures, stretched as each one's lattice of the pure host is, which tend to agree better than separate relaxations would. In a rich alloy the pure host's stretch leaves the other methods under stress. The DFT code's energies are on a shifted 2×2×1 k-mesh, at a cutoff of 540 eV (510 in HSE06). Its search for lower electronic states was on for each of those points, which were closed shells, without spin.", "numerical_checks": "One arrangement in a small cell is only a sample. Along one series of AlScN the wall's energy strayed from a smooth trend by up to about 20%. Barriers hold only for the cell that is named, since in AlN eight lone defects' effects on one changed by 100% of their mean size, on average, in a cell of twice the area.", "series": ["The 180° wall on (11-20), the armchair inversion boundary, in AlN alloyed with Lu, in arrangement 1, changing the share of its Al that is replaced", "The 180° wall on (11-20), the armchair inversion boundary, in AlN with about 8% of its Al replaced, in arrangement 1, changing the guests"], "lab_check": "No measured barrier or binding energy was found, nor any directly measured wall energy, so those are unchecked. The main method met five of six marks on walls' structure and gap, which were set beforehand. At GaN's (10-10) wall one domain's Ga layers lie 7.5 pm along c from the other's N layers, against a measured 8 ± 1 (7% less), and the wall expands by 4.7 pm, against 0 ± 4, which is the miss (1.7% of the planes' spacing; Labat et al., doi:10.1021/acsnano.5b03857). That plane is lower than (11-20), as is seen. The gap there is unchanged within 0.4%, where luminescence suggests a fall of 0.55% (arXiv:1607.04036). That met its mark only barely, so small changes of a gap shouldn't be trusted. In GaN with 31% Sc, the steps between facing columns are 2% larger for the metals, and 15% smaller for N, than those imaged in a film that its authors modelled at that share (arXiv:2312.08645).", "wall_energy_mJ_per_m2": {"r²SCAN+rVV10": 260, "r²SCAN": 247, "PBEsol": 255, "LDA": 269, "HSE06": 248}, "mean_barrier_of_the_three_steps_in_both_directions_mJ_per_m2": {"r²SCAN+rVV10": 279, "r²SCAN": 279, "PBEsol": 254, "LDA": 268, "HSE06": 275}, "agreement": "The methods agree on the sign of the wall's energy, and span 8% of the largest value. The methods agree on the sign of the mean barrier to one step of the wall, and span 9% of the largest value.", "frame": "The wall lies in the xy plane, with the domain A above it and B below, and a step moves it upwards, so that B grows. From the non-polar parent, A's cations are shifted against its anions towards +x, and B's towards −x, and at a 90° wall both towards +z as well. A row is a line of atoms along x.", "steps": [{"band": 1, "cations_in_the_rows_that_reverse": {"Al": 8}, "barrier_upwards_and_downwards_eV": {"r²SCAN+rVV10": [2.085, 2.052], "r²SCAN": [2.087, 2.055], "PBEsol": [1.913, 1.88], "LDA": [1.982, 1.95], "HSE06": [2.063, 2.024]}}, {"band": 2, "cations_in_the_rows_that_reverse": {"Al": 7, "Lu": 1}, "barrier_upwards_and_downwards_eV": {"r²SCAN+rVV10": [1.875, 1.88], "r²SCAN": [1.892, 1.889], "PBEsol": [1.72, 1.721], "LDA": [1.79, 1.785], "HSE06": [1.844, 1.857]}}, {"band": 3, "cations_in_the_rows_that_reverse": {"Al": 7, "Lu": 1}, "barrier_upwards_and_downwards_eV": {"r²SCAN+rVV10": [1.837, 1.721], "r²SCAN": [1.847, 1.726], "PBEsol": [1.671, 1.588], "LDA": [1.731, 1.657], "HSE06": [1.815, 1.686]}}], "in_r²SCAN+rVV10": {"lattice_Å": {"a": 3.153, "c": 5.021}, "shift_between_the_domains_as_a_share_of_the_pure_host's": 0.998, "wall's_area_in_the_cell_Å2": 109.7, "pure_host's_wall_energy_mJ_per_m2": 299, "bonds_and_charges": {"about": "An ion's neighbours are the counter-ions within 1.27 times the mean of its three shortest bonds.", "in_a_single_domain": {"Al": {"ions_by_number_of_neighbours": {"4": 110}, "shortest_mean_longest_bond_Å": [1.835, 1.899, 1.97], "least_and_most_Bader_charge": [2.49, 2.5]}, "N": {"least_and_most_Bader_charge": [-2.5, -2.18]}, "Lu": {"ions_by_number_of_neighbours": {"4": 10}, "shortest_mean_longest_bond_Å": [2.092, 2.133, 2.176], "least_and_most_Bader_charge": [1.92, 1.94]}}, "within_2.9_Å_of_the_walls": {"Al": {"ions_by_number_of_neighbours": {"4": 59}, "shortest_mean_longest_bond_Å": [1.826, 1.892, 2.033], "least_and_most_Bader_charge": [2.49, 2.5]}, "N": {"least_and_most_Bader_charge": [-2.51, -2.18]}, "Lu": {"ions_by_number_of_neighbours": {"4": 4, "5": 1}, "shortest_mean_longest_bond_Å": [2.079, 2.158, 2.681], "least_and_most_Bader_charge": [1.91, 1.95]}}}}, "gap_on_the_k-mesh,_which_misses_Γ,_in_a_single_domain_and_with_the_walls_eV": {"r²SCAN+rVV10": [4.95, 4.9], "HSE06": [5.76, 5.71]}, "structure_in_r²SCAN+rVV10": {"about": "The atoms within 2.9 Å of the plane where the domains were joined, in Å.", "cell": [[10.042, 0.0, 0.0], [0.0, 10.921, 0.0], [-0.019, 2.779, 23.723]], "atoms": ["Al -0.294 4.455 -2.377", "Al 2.133 6.281 -2.365", "N 0.244 6.281 -2.331", "N 2.647 4.465 -2.385", "Al -0.275 9.938 -2.346", "Al 2.255 0.824 -2.409", "N 0.364 0.804 -2.413", "N 2.843 9.936 -2.390", "Lu 4.804 4.364 -2.335", "Al 7.332 6.289 -2.359", "N 5.484 6.331 -2.206", "N 7.812 4.458 -2.416", "Al 4.754 9.997 -2.392", "Al 7.267 0.840 -2.456", "N 5.352 0.878 -2.418", "N 7.869 9.946 -2.364", "Al -0.186 1.767 -0.894", "Al 2.166 3.539 -0.818", "N 0.264 3.569 -0.804", "N 2.802 1.766 -0.852", "Al -0.250 7.236 -0.799", "Al 2.260 8.987 -0.851", "N 0.336 9.011 -0.826", "N 2.800 7.189 -0.839", "Al 4.737 1.691 -0.843", "Al 7.338 3.538 -0.805", "N 5.446 3.370 -0.571", "N 7.964 1.827 -1.051", "Al 4.731 7.227 -0.804", "Al 7.233 8.926 -0.886", "N 5.306 8.981 -0.908", "N 7.903 7.197 -0.845", "Al 0.458 9.927 0.828", "Al 2.872 0.762 0.777", "N 0.026 0.838 0.784", "N 2.358 9.890 0.819", "Al 0.380 4.503 0.850", "Al 2.911 6.251 0.823", "N -0.153 6.298 0.854", "N 2.295 4.484 0.822", "Al 5.389 9.815 0.770", "Lu 7.875 0.786 0.787", "N 4.816 0.632 0.660", "N 7.288 9.714 0.790", "Al 5.490 4.527 0.894", "Al 7.963 6.288 0.802", "N 4.826 6.278 0.808", "N 7.436 4.486 0.874", "Al 0.475 7.205 2.379", "Al 2.929 9.009 2.379", "N -0.183 9.009 2.369", "N 2.372 7.195 2.377", "Al 0.484 1.740 2.392", "Al 2.891 3.625 2.384", "N -0.127 3.554 2.417", "N 2.453 1.733 2.401", "Al 5.400 7.204 2.332", "Al 7.943 8.982 2.346", "N 4.815 9.004 2.357", "N 7.274 7.249 2.226", "Lu 5.271 1.738 2.430", "Al 7.998 3.546 2.446", "N 4.744 3.788 2.409", "N 7.409 1.798 2.571"]}, "run_times": ["r²SCAN+rVV10 relaxation of the unit cell, with starts or steps proposed by the learned potential PET-MAD, and its Berry phases (4 atoms): 26 s on 8 vCPUs (AMD EPYC).", "r²SCAN+rVV10 relaxations and elastic bands of a clean wall in the DFT code, with starts or steps proposed by the learned potential PET-MAD (60 atoms): 322 s on 8 vCPUs (AMD EPYC).", "r²SCAN+rVV10 single points, with a search for lower electronic states (60 atoms): 61 s on 8 vCPUs (AMD EPYC).", "r²SCAN+rVV10 relaxations of the alloy's two single domains, in the DFT code, with starts or steps proposed by the learned potential PET-MAD (240 atoms): 446 s on 16 vCPUs (Intel Xeon).", "r²SCAN+rVV10 relaxations of the alloy with the wall at one place, in the DFT code, with starts or steps proposed by the learned potential PET-MAD, 5 runs (240 atoms): 178 to 1,496 s each on 16 vCPUs (AMD EPYC, Intel Xeon, Intel Xeon 6975P-C).", "r²SCAN+rVV10 elastic bands of one step of the wall, in the DFT code, with starts or steps proposed by the learned potential PET-MAD, 3 runs (240 atoms): 1,894 to 4,904 s each on 16 vCPUs (Intel Xeon).", "r²SCAN+rVV10 single points, with a search for lower electronic states (240 atoms): 914 s on 16 vCPUs (Intel Xeon).", "r²SCAN relaxation of the unit cell, with starts or steps proposed by the learned potential PET-MAD, and its Berry phases (4 atoms): 22 s on 8 vCPUs (AMD EPYC).", "r²SCAN single points, with a search for lower electronic states (240 atoms): 714 s on 16 vCPUs (Intel Xeon).", "PBEsol relaxation of the unit cell, with starts or steps proposed by the learned potential PET-MAD, and its Berry phases (4 atoms): 20 s on 8 vCPUs (AMD EPYC).", "PBEsol single points, with a search for lower electronic states (240 atoms): 691 s on 16 vCPUs (Intel Xeon).", "LDA relaxation of the unit cell, with starts or steps proposed by the learned potential PET-MAD, and its Berry phases (4 atoms): 17 s on 8 vCPUs (AMD EPYC).", "LDA single points, with a search for lower electronic states (240 atoms): 469 s on 16 vCPUs (Intel Xeon).", "HSE06 relaxation of the unit cell, with starts or steps proposed by the learned potential PET-MAD (4 atoms): 19 s on 8 vCPUs (AMD EPYC).", "HSE06 single points, with a search for lower electronic states (240 atoms): 192 s on one H100."]}